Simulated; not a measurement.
{"formula": "Y3RhIr2In2Ge", "space_group": "Amm2", "property": "Mössbauer parameters", "of": {"nucleus": "193Ir"}, "method": {"name": "r²SCAN", "program": "dft", "known_error": "These runs use's own PAW data, which differ from the ground state's."}, "notes": ["Spin–orbit coupling is left out, which can move the gradients at and beside Ir and In. In our tests it moved some heavy elements' by next to nothing, and Bi's in Bi₂Se₃ by over half."], "structure": {"cell": {"a": 3.857, "b": 12.906, "c": 7.36}, "sites": [["Y", "2a", 0, 0, 0], ["Y", "4d", 0, 0.2017, 0.3666], ["Rh", "2a", 0, 0, 0.5326], ["Ir", "4e", 0.5, 0.1663, 0.0799], ["In", "4e", 0.5, 0.1233, 0.702], ["Ge", "2b", 0.5, 0, 0.3109]], "relaxed_in": "r²SCAN", "starting_structure": "a calculated one from the Open Quantum Materials Database"}, "values": {"sites": {"Ir": {"isomer_shift_mm_per_s": 1.34, "quadrupole_splitting_mm_per_s": 5.19, "Vzz_1e21_V_per_m2": 32.9, "asymmetry": 0.37, "Vzz_axis": "along a"}}}, "ground_state": {"method": "r²SCAN", "program": "dft", "energy_above_hull_meV_per_atom": 30, "magnetic_order": "none"}, "notes_on_the_results": {"notes": ["The parameters are for atoms at rest. Velocities are for the γ ray of 73 keV. The splitting has the sign of eQVzz, for the ground level's tabulated quadrupole moment Q of +751 mb (Stone, IAEA, INDC(NDS)-0833, 2021).", "By Löwdin's projections in the DFT code, Ir's d orbitals hold 8.21 electrons, and dxy + dx²−y² − (dxz + dyz)/2 − dz² is −0.04, with z along the axis of Vzz. These counts move charge from anions to cations, so they compare only between sites with like neighbours, and to about 0.03 electron. A positive imbalance makes Vzz more positive, but uneven p orbitals, which aren't counted, often outweigh it.", "The isomer shift is against Ir metal, from the density at the nucleus by a straight line that is fitted to the measured shifts of 7 sites. So few sites make the known error itself unsure, and five of them are complex ions, which we calculated in salts of our own choice."]}, "run_times": {"this_property": ["r²SCAN single point with electric field gradients (9 atoms, 2,112 k-points): 5.5 min on 4 vCPUs (Intel Xeon).", "r²SCAN single point with electric field gradients on a coarser k-mesh as a check (9 atoms, 1,040 k-points): 2.2 min on 4 vCPUs (Intel Xeon).", "r²SCAN single point (9 atoms, 480 k-points): 43 s on 4 vCPUs (AMD EPYC).", "Together these used 34 vCPU-minutes."]}}